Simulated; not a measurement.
{"kind": "the pinning of a ferroelectric domain wall by a point defect", "material": "AlN", "phase": "wurtzite (P6₃mc), whose non-polar parent has flat hexagonal layers. That phase is assumed, and needn't be the stable one, nor switch in practice", "condition": "on its own relaxed lattice", "wall": "180° wall on (10-10), the zigzag inversion boundary IDB*", "defect": "Hf in place of Al, with a charge of +1", "site": "at (0.333, 0.667, 0) of the non-polar parent's cell", "method": "Plane-wave PAW DFT at 0 K, with no applied field and no zero-point energy, in our DFT code, whose builds are named with the runs below. The main method is r²SCAN+rVV10, on whose forces the structures were relaxed. The periodic cell has 216 sites and two walls, and is 24 Å long. Its vectors are held at the clean cell's, midway through a step. The defect repeats every 9.3 Å along the wall, one to 93 Å², and every energy is for that area. A uniform background balances its charge, with no correction. Its images make a charged sheet, whose field can attract a wall that is more polarisable than a domain. One wall was put at 4 places, 2.7 Å apart. At each, the defect began on its own site, wherever the switching had carried that, and its diffusion wasn't searched. Deep in a domain the defect lies 7.2 Å or more from either wall. Each time DFT relaxed it, the learned potential PET-MAD then relaxed 11 shaken copies, and DFT tried the lowest other forms that it found, and those from the wall's other places, if any. A wall's stated distance leaves out any slide or lean of under a fifth of a step. At its lowest place, the host's moves and any empty site count from a clean cell whose wall lies only about there, which can shift them by 0.1 Å or more. A climbing elastic band joins each place to the next. It began on the clean wall's path, and on another too where PET-MAD found a lower one from other orders of the moving rows. The wall was held flat, so that all the rows of atoms in one plane reverse together, and PET-MAD proposed the band's steps. A wall that moves row by row meets lower barriers. The values in r²SCAN, PBEsol, LDA and HSE06 are single points on the main method's structures, stretched to each one's own lattice, which tend to agree better than separate relaxations would. Our DFT code's energies are on a shifted 2×2×1 k-mesh, at a cutoff of 540 eV (510 in HSE06). Its search for lower electronic states was on for each of those points, which were closed shells, without spin.", "numerical_checks": "For 55 cases in AlN, GaN and ZnO, a cell of 1.5 or 2 times the area, with longer columns, changed 54 bindings by 0.012 eV on average (7% of their mean size, and 0.15 eV at most, though some under 0.04 eV rose by half or more), and one by 0.22 eV, or 46% (GaN's N vacancy with a charge of +3, which took another form in the wider cell). But the barrier through the defect, less the clean wall's, fell in 46 of the 47 that have one, on average by about 100% of its mean size, and in nine enough to change its sign. For three defects in PbTiO₃, at 2.25 times the area, those two changes were 27% and 87%. For six at HfO₂'s Pbca wall, at twice the area, they were 7% and 104%, and for a charged vacancy the second changed sign. At another of HfO₂'s (010) walls three bindings fell by 8 to 38%, most for a charged vacancy that had held the wall partway through a step. So barriers, and such bindings, hold only for the cell that is named. Other walls of fluorites, and the niobates, hadn't been compared so. In 16 cases VASP's bindings on the same structures differed by 4% on average. Three times as many shaken copies changed none of 15 defects in AlN, HfO₂ and PbTiO₃ by over 1 meV, but shakes can miss a lower form altogether. Only fluorites can have had such starts, and the method says if they did. ", "series": ["The 180° wall on (10-10), the zigzag inversion boundary IDB*, in AlN, on its own relaxed lattice, with a defect at (0.333, 0.667, 0) of the non-polar parent's cell, in a supercell of 216 sites, changing the defect", "The 180° wall on (10-10), the zigzag inversion boundary IDB*, in AlN, with Hf in place of Al, with a charge of +1, at (0.333, 0.667, 0) of the non-polar parent's cell, changing the biaxial strain", "The 180° wall on (10-10), the zigzag inversion boundary IDB*, in AlN, with Hf in place of Al, with a charge of +1, at (0.333, 0.667, 0) of the non-polar parent's cell, changing the cell's width"], "lab_check": "No measured barrier or binding energy was found, nor any directly measured wall energy, so those are unchecked. The main method met five of six marks on walls' structure and gap, which were set beforehand. At GaN's (10-10) wall one domain's Ga layers lie 7.5 pm along c from the other's N layers, against a measured 8 ± 1 (7% less), and the wall expands by 4.7 pm, against 0 ± 4, which is the miss (1.7% of the planes' spacing; Labat et al., doi:10.1021/acsnano.5b03857). That plane is lower than (11-20), as is seen. The gap there is unchanged within 0.4%, where luminescence suggests a fall of 0.55% (arXiv:1607.04036). That met its mark only barely, so small changes of a gap shouldn't be trusted. In GaN with 31% Sc, the steps between facing columns are 2% larger for the metals, and 15% smaller for N, than those imaged in a film that its authors modelled at that share (arXiv:2312.08645).", "frame": "The wall lies in the xy plane, with the domain A above it and B below, and a step moves it upwards, so that B grows. From the non-polar parent, A's cations are shifted against its anions towards +x, and B's towards −x, and at a 90° wall both towards +z as well. A row is a line of atoms along x.", "meanings": "The binding energy is how far the lowest of the wall's places lies below the defect deep in the domain that it prefers. It's about zero or negative for a defect that repels the wall. The highest climb is the largest rise from any place to a later one as the wall passes, where steps beyond those calculated are taken to have the clean barrier.", "binding_energy_eV": {"r²SCAN+rVV10": 0.022, "r²SCAN": 0.023, "PBEsol": 0.035, "LDA": 0.032, "HSE06": 0.03}, "energy_deep_in_B_less_that_deep_in_A_eV": {"r²SCAN+rVV10": 0.0, "r²SCAN": 0.0, "PBEsol": 0.0, "LDA": 0.0, "HSE06": 0.0}, "clean_wall's_barrier_eV": {"r²SCAN+rVV10": 3.109, "r²SCAN": 3.11, "PBEsol": 2.868, "LDA": 2.976, "HSE06": 3.071}, "barrier_of_the_step_through_the_defect_upwards_and_downwards_eV": {"r²SCAN+rVV10": [2.855, 2.887], "r²SCAN": [2.849, 2.888], "PBEsol": [2.614, 2.644], "LDA": [2.717, 2.743], "HSE06": [2.808, 2.835]}, "highest_climb_to_pass_the_defect_upwards_and_downwards_eV": {"r²SCAN+rVV10": [3.192, 3.179], "r²SCAN": [3.191, 3.178], "PBEsol": [2.956, 2.93], "LDA": [3.063, 3.04], "HSE06": [3.155, 3.134]}, "agreement": "The methods agree on the sign of the defect's binding energy to the wall, and span 37% of the largest value. The methods agree on the sign of the barrier of the step through the defect, as the mean of its two directions, less the clean wall's, and span 4% of the largest value. The methods agree on the sign of the highest climb to pass the defect, in the harder direction, less the clean wall's barrier, and span 8% of the largest value.", "as_the_wall_passes": {"states": ["defect deep in A", "wall 3.6 Å below the defect", "top of band 1", "wall 0.9 Å below the defect", "top of band 2", "wall 1.8 Å above the defect", "top of band 3", "wall 4.5 Å above the defect", "defect deep in B"], "energies_eV": {"r²SCAN+rVV10": [0.0, 0.022, 3.098, 0.01, 2.865, -0.022, 3.169, -0.01, 0.0], "r²SCAN": [0.0, 0.021, 3.098, 0.015, 2.865, -0.024, 3.168, -0.01, 0.0], "PBEsol": [0.0, 0.021, 2.854, -0.004, 2.609, -0.035, 2.921, -0.009, 0.0], "LDA": [0.0, 0.022, 2.961, -0.006, 2.711, -0.032, 3.031, -0.009, 0.0], "HSE06": [0.0, 0.023, 3.048, -0.004, 2.805, -0.03, 3.125, -0.009, 0.0]}}, "in_r²SCAN+rVV10": {"clean_wall_energy_mJ_per_m2": 257, "single_domain": {"lattice_Å": {"a": 3.104, "c": 4.973}, "change_of_polarisation_as_the_wall_passes_by_Berry_phases_µC_per_cm2": 269.7}, "deep_in_A": {"Hf in place of Al": {"distances_to_the_nearest_counter_ions_Å": [2.02, 2.02, 2.02, 2.04, 2.93], "Bader_charge": 2.33}, "furthest_move_of_a_host_atom": "N, by 0.16 Å"}, "deep_in_B": {"Hf in place of Al": {"distances_to_the_nearest_counter_ions_Å": [2.02, 2.02, 2.02, 2.04, 2.93], "Bader_charge": 2.33}, "furthest_move_of_a_host_atom": "N, by 0.15 Å"}, "at_the_lowest_of_the_wall's_places": {"Hf in place of Al": {"distances_to_the_nearest_counter_ions_Å": [2.0, 2.0, 2.03, 2.04, 2.95], "Bader_charge": 2.34}, "furthest_move_of_a_host_atom": "N, by 0.15 Å"}}, "from_the_last_filled_level_to_the_first_empty_one_on_the_k-mesh_deep_in_A_deep_in_B_and_at_the_lowest_place_eV": {"about": "The charged sheet bends the bands across this cell, which can narrow these by 1 eV or more, and in a squat cell its images can widen them. So they're neither the crystal's gap nor a lone defect's level.", "r²SCAN+rVV10": [4.64, 4.64, 4.71], "HSE06": [5.49, 5.49, 5.57], "with_the_walls_and_no_defect": {"r²SCAN+rVV10": 5.5, "HSE06": 6.26}}, "structure_in_r²SCAN+rVV10": {"about": "The atoms within 3.9 Å of the defect at the lowest of the wall's places, in Å from it.", "atoms": ["Hf 0.000 0.000 0.000", "N 0.574 -1.671 0.938", "N 0.574 1.671 0.938", "N 0.572 0.000 -1.943", "N -2.042 0.000 -0.016", "N 2.953 0.000 -0.011", "Al 2.476 0.000 -1.864", "Al 2.511 -1.593 0.900", "Al 2.511 1.593 0.900", "Al -0.069 -3.150 -0.005", "Al -0.069 3.151 -0.005", "Al -2.594 -1.580 0.867", "Al -2.594 1.580 0.867", "Al -0.063 1.583 -2.766", "Al -0.063 -1.583 -2.766", "Al -2.595 0.000 -1.852", "Al 0.668 -1.579 2.816", "Al 0.668 1.579 2.816", "N 0.051 0.000 3.603", "N 0.524 3.097 -1.801", "N 0.524 -3.097 -1.801", "N -1.954 -3.098 -0.017", "N -1.954 3.099 -0.017", "N -1.959 1.549 -2.705", "N -1.959 -1.549 -2.705"]}, "run_times": ["r²SCAN+rVV10 relaxation of the unit cell in our DFT code, with starts or steps proposed by the learned potential PET-MAD, and its Berry phases (4 atoms): 26 s on 8 vCPUs (AMD EPYC).", "r²SCAN+rVV10 relaxations and elastic bands of a clean wall in our DFT code, with starts or steps proposed by the learned potential PET-MAD (36 atoms): 259 s on 8 vCPUs (AMD EPYC).", "r²SCAN+rVV10 single points in our DFT code, with a search for lower electronic states, 3 runs (36 to 216 atoms): 39 to 1,176 s each on 8 vCPUs (AMD EPYC).", "r²SCAN+rVV10 relaxations and elastic bands of the clean wall in the defect's cell, in our DFT code, with starts or steps proposed by the learned potential PET-MAD (216 atoms): 1,138 s on 16 vCPUs (AMD EPYC).", "r²SCAN+rVV10 relaxations of the defect with the wall at one place, in our DFT code, with starts or steps proposed by the learned potential PET-MAD, 6 runs (216 atoms): 121 to 150 s each on 8 vCPUs (AMD EPYC).", "r²SCAN+rVV10 relaxations in our DFT code, where the defect's forms at the wall's places differed, from each other's: 5 s on 8 vCPUs (AMD EPYC).", "r²SCAN+rVV10 elastic bands of one step of the wall, in our DFT code, with starts or steps proposed by the learned potential PET-MAD, 3 runs (216 atoms): 967 to 1,353 s each on 8 vCPUs (AMD EPYC).", "r²SCAN relaxation of the unit cell in our DFT code, with starts or steps proposed by the learned potential PET-MAD, and its Berry phases (4 atoms): 22 s on 8 vCPUs (AMD EPYC).", "r²SCAN single points in our DFT code, with a search for lower electronic states, 2 runs (216 atoms): 166 to 852 s each on 8 vCPUs (AMD EPYC).", "PBEsol relaxation of the unit cell in our DFT code, with starts or steps proposed by the learned potential PET-MAD, and its Berry phases (4 atoms): 20 s on 8 vCPUs (AMD EPYC).", "PBEsol single points in our DFT code, with a search for lower electronic states, 2 runs (216 atoms): 149 to 218 s each on 8 vCPUs (AMD EPYC).", "LDA relaxation of the unit cell in our DFT code, with starts or steps proposed by the learned potential PET-MAD, and its Berry phases (4 atoms): 17 s on 8 vCPUs (AMD EPYC).", "LDA single points in our DFT code, with a search for lower electronic states, 2 runs (216 atoms): 111 to 213 s each on 8 vCPUs (AMD EPYC).", "HSE06 relaxation of the unit cell in our DFT code, with starts or steps proposed by the learned potential PET-MAD (4 atoms): 19 s on 8 vCPUs (AMD EPYC).", "HSE06 single points in our DFT code, with a search for lower electronic states, 2 runs (216 atoms): 57 to 108 s each on one H200."]}